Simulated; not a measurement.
{"formula": "Cs2HgF4", "space_group": "I4/mmm", "property": "large polarons", "method": {"name": "r²SCAN, by Fröhlich's model and Feynman's solution of it, from the band masses, the Born charges and the vibrations at Γ", "program": "dft", "known_error": "In our tests on six simple semiconductors and halides, the electrons' coupling lay within 20% of the value that follows from measurements in five (listed by Devreese, arXiv:cond-mat/0004497) and was half of it in CuCl (whose measured phonon we took from memory), and holes, edges of d or f bands and compounds of Pb, Bi or Po weren't tested."}, "notes": ["Spin–orbit coupling is left out. Where an edge is made of the levels of Hg, other than s levels, it can change that carrier's mass severalfold, and the other values change with the mass.", "Masses are in electron masses, at the polar phonons' energy from each band edge, and α is the Fröhlich coupling. The model leaves out short-range forces, which can trap a carrier whatever its α.", "Here k is in the reciprocal vectors of the cell that is given.", "The remaining notes are on the crystal's structure and ground state.", "The gap of a halide in r²SCAN is typically 25 to 35% too narrow, by our tests.", "With spin–orbit coupling a gap in r²SCAN is usually too narrow, so it needn't be nearer the real one than the gap without."], "caution": "Some of these results are doubtful; see the notes after them.", "values": {"electron_frohlich_coupling": 5.31, "electron_polaron_binding_meV": 156, "electron_polaron_mass_m_e": 2.9, "hole_frohlich_coupling": 7.1, "hole_polaron_binding_meV": null, "hole_polaron_mass_m_e": null, "mean_longitudinal_polar_phonon_meV": 27}, "structure": {"cell": {"a": 4.646, "c": 14.506}, "sites": [["Cs", "4e", 0, 0, 0.3569], ["Hg", "2a", 0, 0, 0], ["F", "4c", 0, 0.5, 0], ["F", "4e", 0, 0, 0.1545]], "relaxed_in": "r²SCAN", "starting_structure": "a calculated one from the Materials Project"}, "ground_state": {"method": "r²SCAN", "program": "dft", "energy_above_hull_meV_per_atom": 0, "magnetic_order": "none"}, "notes_on_the_results": {"notes": ["ε∞ is 2.55 and ε₀ is 10.4, and 1/ε∞ − 1/ε₀, as a mean over directions, is 0.291. The longitudinal polar modes that screen most lie between 12 and 47 meV. One mean stands for them only roughly.", "Electrons, at Γ: the conductivity mass is 0.62, and α uses ⟨√m⟩² = 0.62. Summed over the polar modes, α is 5.31, and with a mean phonon of 27 meV the length √(ħ/2mω) is 15.0 Å. The polaron is bound by 156 meV, and its mass is 2.9.", "Holes, at the zone-boundary point k = (0.5, 0.5, 0): the conductivity mass is 0.94, and α uses ⟨√m⟩² = 1.2. Summed over the polar modes, α is 7.10, and with a mean phonon of 27 meV the length √(ħ/2mω) is 10.9 Å. The polaron is bound by 227 meV, and its mass is 97. With the band's anisotropy, the coupling is taken to add to the polaron's mass as α = 9.85 would in a round band. By direction and band, the masses run from about 0.58 to 6.6 or more, so one mass stands for them only roughly. The polaron's binding and mass count as no value, since so strongly coupled a carrier may well trap itself and hop, which a large polaron's model doesn't describe. Another valley at the zone-boundary point k = (0.5, 0, 0.5), 0.12 eV further from the gap, is left out."]}, "run_times": {"this_property": ["r²SCAN DFPT Γ-point phonons, permittivity and Born charges with their ground state (7 atoms, 75 k-points, further k-points of its own for the field's response): 31 s on 4 vCPUs (AMD EPYC).", "r²SCAN single point with band energies, 5 runs (7 atoms, 75 k-points): from 5 s (bands at 13 k-points) to 8 s (bands at 20 k-points) on 4 vCPUs (AMD EPYC), summing to 35 s.", "Together these used 4.4 vCPU-minutes."]}}